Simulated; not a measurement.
{"formula": "Mg6VO8", "space_group": "Fm-3m", "property": "infrared spectrum", "method": {"name": "r²SCAN+U (U = 1 eV on V), from the harmonic vibrations at Γ and the Born charges, with those charges from Berry phases, and with the electronic permittivity in HSE06", "program": "dft", "known_error": "In our tests of r²SCAN on 200 measured infrared and Raman lines of 41 crystals, half of the frequencies were within 1.6% and nine in ten within 7%, soft ones worst, but no intensity was compared with a measurement; none of those tests was on a magnet."}, "notes": ["In our tests HSE06's electronic permittivity was 5% below the measured one in MnO, and 7 to 25% below PBEsol+U's in four oxides.", "By symmetry, the optical modes are A1g + Eg + 2T2g, seen in Raman spectra alone; 6T1u, seen in infrared spectra alone; and A2u + Eu + T1g + 3T2u, seen in neither.", "Only a few kinds of bond are examined in naming a mode's motion, so it may also stretch others.", "The magnetic order has less symmetry than the atoms, and the modes are averaged over its domains, so any splitting that it causes is left out.", "The lines are at their harmonic, transverse frequencies. Stability away from Γ wasn't calculated. Intensities are areas, averaged over directions and for a mole of the formula as it's written. A relative one has the largest as 100, and is null where symmetry forbids the line. Only the main shares of the kinetic energy are given.", "The remaining notes are on the crystal's structure and ground state.", "r²SCAN+U can choose the wrong magnetic order, or give one to a crystal that really has none.", "A U can give moments to a compound with one d electron that really has none, as it does the metal SrVO₃, and VO₂, whose ions really pair."], "caution": "The crystal's structure or ground state is in some doubt; see the notes after the results.", "structure": {"cell": {"a": 8.399}, "sites": [["Mg", "24d", 0, 0.25, 0.25], ["V", "4a", 0, 0, 0], ["O", "8c", 0.25, 0.25, 0.25], ["O", "24e", 0.2305, 0, 0]], "relaxed_in": "r²SCAN+U (U = 1 eV on V)", "starting_structure": "a calculated one from the Alexandria database"}, "values": {"infrared_active_lines": 6, "strongest_line_cm-1": 406, "its_intensity_km_per_mol": 5421, "total_intensity_km_per_mol": 10102, "highest_polar_longitudinal_frequency_cm-1": 737, "lines": [{"frequency_cm-1": 204, "symmetry": "T2u", "relative_intensity": null, "raman_active": false, "kinetic_energy": "Mg 96%"}, {"frequency_cm-1": 231, "symmetry": "T1u", "relative_intensity": 3, "raman_active": false, "kinetic_energy": "V 50%, Mg 45%"}, {"frequency_cm-1": 287, "symmetry": "Eu", "relative_intensity": null, "raman_active": false, "kinetic_energy": "Mg 100%"}, {"frequency_cm-1": 305, "symmetry": "T2u", "relative_intensity": null, "raman_active": false, "kinetic_energy": "Mg 87%"}, {"frequency_cm-1": 349, "symmetry": "T1g", "relative_intensity": null, "raman_active": false, "kinetic_energy": "O 100%"}, {"frequency_cm-1": 357, "symmetry": "T1u", "relative_intensity": 55, "raman_active": false, "kinetic_energy": "Mg 71%, O 29%"}, {"frequency_cm-1": 377, "symmetry": "Eg", "relative_intensity": null, "raman_active": true, "kinetic_energy": "O 100%", "motion": "stretches V–O"}, {"frequency_cm-1": 378, "symmetry": "T2g", "relative_intensity": null, "raman_active": true, "kinetic_energy": "O 100%"}, {"frequency_cm-1": 406, "symmetry": "T1u", "relative_intensity": 100, "raman_active": false, "kinetic_energy": "Mg 63%, O 37%"}, {"frequency_cm-1": 436, "symmetry": "T2u", "relative_intensity": null, "raman_active": false, "kinetic_energy": "O 82%, Mg 18%"}, {"frequency_cm-1": 443, "symmetry": "T1u", "relative_intensity": 8, "raman_active": false, "kinetic_energy": "O 61%, Mg 37%"}, {"frequency_cm-1": 540, "symmetry": "T1u", "relative_intensity": 0, "raman_active": false, "kinetic_energy": "O 83%"}, {"frequency_cm-1": 555, "symmetry": "A2u", "relative_intensity": null, "raman_active": false, "kinetic_energy": "Mg 100%"}, {"frequency_cm-1": 573, "symmetry": "T2g", "relative_intensity": null, "raman_active": true, "kinetic_energy": "O 100%"}, {"frequency_cm-1": 592, "symmetry": "T1u", "relative_intensity": 20, "raman_active": false, "kinetic_energy": "O 46%, Mg 29%, V 25%", "motion": "stretches V–O"}, {"frequency_cm-1": 659, "symmetry": "A1g", "relative_intensity": null, "raman_active": true, "kinetic_energy": "O 100%", "motion": "stretches V–O"}]}, "ground_state": {"method": "r²SCAN+U", "program": "dft", "energy_above_hull_meV_per_atom": 25, "magnetic_order": "ferromagnetic", "kind_of_order_is_decided_in_this_method": false}, "notes_on_the_results": {"notes": ["The Born charges, as means over directions and each element's atoms, are 1.98 for Mg, 4.09 for V and −2.00 for O. A line's dipole needn't follow from the mean Born charges, since their principal values run from 1.20 to 2.74 for Mg and from −2.59 to −1.75 for O. A flat surface's strongest phonon polariton, at which the permittivity is −1, lies at 686 cm⁻¹.", "The remaining notes are on the crystal's structure and ground state.", "The magnetic order is undecided, since the lowest states are too close to rank with confidence.", "The gap depends on the order: in r²SCAN+U and on the same k-points, another state, with opposed spins and no net moment, has a gap that is 0.26 eV wider."]}, "run_times": {"this_property": ["r²SCAN+U finite-difference Γ-point phonons with their ground state (15 atoms, 144 k-points, spin-polarised): 7.8 min on 16 vCPUs (AMD EPYC).", "r²SCAN+U single point with Berry-phase polarisation, 20 runs (15 atoms, 7×7×7 k-mesh, spin-polarised): 32 s to 2.1 min each on 16 vCPUs, summing to 25 min.", "HSE06 single point (15 atoms, 72 k-points, spin-polarised): 15 min on 16 vCPUs (AMD EPYC).", "HSE06 DFPT permittivity and Born charges with their ground state (15 atoms, 72 k-points, spin-polarised): 2.3 h on 32 vCPUs (AMD EPYC).", "Together these used 85 vCPU-hours."]}}